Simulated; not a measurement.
{"formula": "LiB6C", "space_group": "Amm2", "property": "electronic permittivity and Born charges", "method": {"name": "HSE06 perturbation theory, with the ions held, on the structure from r²SCAN", "program": "dft", "known_error": "In our tests of HSE06 on 19 crystals without moments, the electronic permittivity was typically 2% from the measured one, and at worst 35% too low."}, "notes": ["Those differ slightly, which adds to the error of any difference between the runs, and can by itself fail a check.", "The indices and the reflectance, at normal incidence, hold well below the gap and above the vibrations, and the polarisability is by Clausius and Mossotti's relation. A single permittivity is a mean over directions, and the single index and the reflectance follow from the mean electronic permittivity. The principal indices are listed lowest first, and the birefringence is their spread.", "Tensors have x along a and y in the plane of a and b, and a Born tensor is that of the atom at its site's listed position, with a row for each direction of the field. An element's sites are numbered in the structure's order.", "The structure's stability wasn't tested in HSE06.", "The remaining notes are on the crystal's structure and ground state.", "The gap in r²SCAN is typically 20 to 30% too narrow, by our tests."], "caution": "Some of these results are doubtful; see the notes after them.", "structure": {"cell": {"a": 4.693, "b": 8.987, "c": 5.635}, "sites": [["Li", "4d", 0, 0.206, 0], ["B", "4c", 0.3171, 0, 0.0634], ["B", "4c", 0.3166, 0, 0.578], ["B", "4e", 0.5, 0.1694, 0.158], ["B", "4e", 0.5, 0.169, 0.4829], ["B", "8f", 0.1937, 0.0978, 0.3214], ["C", "4c", 0.146, 0, 0.8194]], "relaxed_in": "r²SCAN", "starting_structure": "a calculated one from the Materials Project"}, "values": {"electronic_permittivity": 6.74, "refractive_index": 2.6, "principal_refractive_indices": [2.409, 2.527, 2.832], "birefringence": 0.422, "reflectance_below_the_gap": 0.197, "electronic_polarisability_Å3_per_formula_unit": 9.31, "electronic_permittivity_tensor": [[8.02, 0, 0], [0, 5.81, 0], [0, 0, 6.38]], "born_charges_e": [{"site": "Li", "mean": 1.16, "tensor": [[1.21, 0, 0], [0, 1.36, -0.28], [0, -0.23, 0.91]]}, {"site": "B1", "mean": 0.06, "tensor": [[0.05, 0, 0.19], [0, -0.12, 0], [0.27, 0, 0.24]]}, {"site": "B2", "mean": 0.19, "tensor": [[0.18, 0, -0.25], [0, 0.01, 0], [-0.32, 0, 0.39]]}, {"site": "B3", "mean": -0.1, "tensor": [[-0.46, 0, 0], [0, 0.21, -0.15], [0, -0.21, -0.07]]}, {"site": "B4", "mean": -0.16, "tensor": [[-0.55, 0, 0], [0, 0.17, 0.23], [0, 0.24, -0.1]]}, {"site": "B5", "mean": -0.3, "tensor": [[0.01, -0.01, 0], [0.11, -0.48, 0.01], [-0.01, -0.01, -0.42]]}, {"site": "C", "mean": -0.55, "tensor": [[-0.46, 0, -0.1], [0, -0.68, 0], [0.01, 0, -0.52]]}]}, "ground_state": {"method": "r²SCAN", "program": "dft", "energy_above_hull_meV_per_atom": 0, "magnetic_order": "none"}, "notes_on_the_results": {"notes": ["The field's k-mesh was a little too coarse. So HSE06's response is corrected by two thirds of the change that r²SCAN shows from that mesh to a converged one, since HSE06's electronic permittivity changed by about that share in our tests. Uncorrected, the mean electronic permittivity is 6.53."]}, "run_times": {"this_property": ["HSE06 single point (16 atoms, 32 k-points): 7 s on 16 vCPUs (AMD EPYC).", "HSE06 DFPT permittivity and Born charges with their ground state (16 atoms, 32 k-points): 3.9 min on 16 vCPUs (AMD EPYC).", "r²SCAN DFPT permittivity and Born charges with their ground state (16 atoms, 32 k-points): 34 s on 4 vCPUs (AMD EPYC).", "r²SCAN DFPT permittivity and Born charges with their ground state (16 atoms, 120 k-points, further k-points of its own for the field's response): 18 s on 16 vCPUs (AMD EPYC).", "Together these used 72 vCPU-minutes."]}}